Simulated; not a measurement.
{"formula": "VO(PO4)", "space_group": "Cc", "property": "Seebeck coefficient against doping and temperature", "of": {"carriers": "electrons"}, "method": {"name": "Boltzmann equation at a constant relaxation time, on r²SCAN's bands with spin–orbit coupling", "program": "The DFT code and BoltzTraP2 26.3.1", "known_error": "In our only tests with gaps over 1 eV in r²SCAN, on three oxides and TiCoSb, whose gaps reach 2.2 eV, it fell short of all 14 measured coefficients, typically by a third."}, "notes": ["BoltzTraP2 interpolated the bands from 262 k-points that symmetry leaves distinct, and misses further points near the edges by about 1 meV.", "Each mass is that of one parabolic band with as many electrons and the same conductivity or Seebeck coefficient.", "The values without an axis are for grains of all orientations side by side. In so low a symmetry the axes are the conductivity's principal ones, which are found anew at each doping and temperature.", "While one sign of carrier conducts, the coefficient depends on how the relaxation time changes with energy, and not on its length. The second set of values has scattering in proportion to the density of states, which in doped crystals missed measurements by more, nearly always falling short, and sometimes had the wrong sign.", "Doping only moves the Fermi level in the static crystal's bands, which is crude at 10²¹ per cm³. Phonon drag and polarons are left out, and whether the crystal can be so doped or so heated isn't calculated.", "The remaining notes are on the crystal's structure and ground state.", "In our tests on thirteen oxides of pentavalent V, the gap in r²SCAN was from 13% narrower than the measured one to 30% wider, and more often wider."], "caution": "Some of these results are doubtful; see the notes after them.", "structure": {"cell": {"a": 7.241, "b": 6.946, "c": 7.253, "beta": 116.2}, "sites": [["V", "4a", 0, 0.2308, 0], ["P", "4a", 0.2084, 0.3753, 0.7094], ["O", "4a", 0.0482, 0.4936, 0.0433], ["O", "4a", 0.0989, 0.2445, 0.7983], ["O", "4a", 0.1932, 0.1548, 0.1932], ["O", "4a", 0.3059, 0.2461, 0.6056], ["O", "4a", 0.3739, 0.4956, 0.8789]], "relaxed_in": "r²SCAN", "starting_structure": "a calculated one from the Materials Project"}, "values": {"net_doping_per_cm3": [1e+18, 1e+19, 1e+20, 1e+21], "seebeck_coefficient_microvolt_per_K": {"300 K": [-647, -450, -264, -137], "600 K": [-772, -574, -377, -193], "900 K": [-811, -612, -414, -218]}, "seebeck_coefficient_with_scattering_by_density_of_states_microvolt_per_K": {"300 K": [-552, -355, -167, -48], "600 K": [-684, -486, -292, -134], "900 K": [-755, -557, -361, -179]}, "seebeck_coefficient_by_axis_microvolt_per_K": {"best conducting": {"300 K": [-638, -441, -255, -130], "600 K": [-764, -566, -370, -207], "900 K": [-823, -624, -426, -228]}, "second": {"300 K": [-664, -467, -283, -157], "600 K": [-791, -593, -396, -187], "900 K": [-805, -606, -408, -213]}, "third": {"300 K": [-628, -430, -237, -66], "600 K": [-710, -512, -314, -125], "900 K": [-755, -557, -359, -165]}}, "conductivity_over_relaxation_time_1e18_per_ohm_m_s": {"300 K": [0.01, 0.1, 1.0, 8.1], "600 K": [0.0079, 0.079, 0.78, 7.2], "900 K": [0.0066, 0.066, 0.66, 6.2]}, "conductivity_over_relaxation_time_by_axis_1e18_per_ohm_m_s": {"best conducting": {"300 K": [0.016, 0.16, 1.5, 11], "600 K": [0.011, 0.11, 1.1, 10], "900 K": [0.0097, 0.097, 0.96, 9.4]}, "second": {"300 K": [0.012, 0.12, 1.2, 11], "600 K": [0.011, 0.11, 1.1, 9.7], "900 K": [0.009, 0.09, 0.89, 8.3]}, "third": {"300 K": [0.0037, 0.037, 0.35, 2.2], "600 K": [0.0019, 0.019, 0.19, 1.4], "900 K": [0.0012, 0.012, 0.12, 0.98]}}, "fermi_level_above_the_conduction_band_bottom_eV": {"300 K": [-0.13, -0.07, 0.0, 0.09], "600 K": [-0.33, -0.21, -0.09, 0.05], "900 K": [-0.55, -0.37, -0.19, 0.0]}, "conductivity_mass_in_electron_masses": {"300 K": [2.7, 2.7, 2.8, 3.5], "600 K": [3.6, 3.6, 3.6, 3.9], "900 K": [4.3, 4.3, 4.3, 4.5]}, "seebeck_mass_in_electron_masses": {"300 K": [3.3, 3.3, 3.5, 5.4], "600 K": [4.3, 4.3, 4.4, 4.5], "900 K": [3.9, 3.9, 3.9, 3.7]}, "highest_power_factor_over_relaxation_time_1e10_W_per_m_K2_s": {"300 K": 15, "600 K": 27, "900 K": 30}, "doping_at_that_power_factor_per_cm3": {"300 K": 1e+21, "600 K": 1e+21, "900 K": 1e+21}, "seebeck_coefficient_at_that_power_factor_microvolt_per_K": {"300 K": -137, "600 K": -193, "900 K": -218}, "gap_of_these_bands_eV": 2.03}, "ground_state": {"method": "r²SCAN", "program": "dft", "energy_above_hull_meV_per_atom": 0, "magnetic_order": "none"}, "notes_on_the_results": {"notes": ["The bands have a gap of 2.03 eV, against a gap of 2.03 eV without spin–orbit coupling.", "Within 0.3 eV of their bottom, the conduction bands have minima at Γ (one valley) and at the zone-boundary point k = (0, 0, 0.5) (one valley, 0.16 eV higher). Here k is in the reciprocal axes of the conventional cell. Valleys with a barrier of under 15 meV between them count as one.", "The highest power factor is sought among the dopings of 10¹⁷ to 10²¹ per cm³ that give the coefficient the carriers' own sign, and leave the Fermi level within 0.5 eV of the gap. At 300, 600 and 900 K it is still rising at one of those limits."]}, "run_times": {"this_property": ["r²SCAN+SOC single point with band energies, 2 runs (14 atoms, 75 k-points): 21 s (bands at 70 k-points) and 50 s (bands at 228 k-points) on 16 vCPUs (AMD EPYC).", "BoltzTraP2, band interpolation and Boltzmann transport (14 atoms, 18 bands, 262 irreducible k-points): 7 s on 4 vCPUs (AMD EPYC).", "BoltzTraP2, band interpolation and search for valleys (14 atoms, 18 bands, 262 irreducible k-points): 3 s on 4 vCPUs (AMD EPYC).", "Together these used 20 vCPU-minutes."]}}